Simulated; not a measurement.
{"series": "recombinative desorption, as the crystal changes (reaction: H* + H* → H₂(g); face: (001)-2×1; cover of the other sites: H; site: neighbouring atoms of two dimers in one row; strain: strained by −1.5% in its plane)", "what_changes": "the crystal", "about": "These values are gathered from the members' own records, and the series may have further members that aren't given here. A pair of members is compared in the methods that have both. The methods disagree on it if two put it in opposite orders, each by more than any stated margin, and it's otherwise too close to tell if one is within that margin. Signs are counted likewise. A percentage is null where the mean size is within the margin. Agreement between methods doesn't show that they're right.", "quantities": [{"quantity": "the barrier from the lowest earlier minimum on the surface to the saddle, in eV", "methods_and_checks": [{"for": ["Ge, at neighbouring atoms of two dimers in one row (Ge–H and Ge–H)"], "about": "Plane-wave PAW DFT on slabs in the DFT code, with no zero-point terms. A learned potential proposed the structures, r²SCAN+rVV10 converged them, and any other method is a single point on those. This sort of step missed our check against measurements. Against 6 measured barriers to the desorption of H₂ from Si, Ge and diamond, and of HCl and HBr from Ge, with zero-point terms added and the lowest of our mechanisms for each, r²SCAN+rVV10 was off by 0.33 eV on average (15% of their mean size), and too high in 4. On the same structures the error was 0.34 eV (15%) in HSE06-D3(BJ), 0.43 eV (19%) in rev-vdW-DF2, 0.49 eV (21%) in RPBE. Of 8 differences over 0.3 eV between those cases, r²SCAN+rVV10 had the right sign in 8, and was off by 0.63 eV (39%) on average. Most of the references rest on desorption peaks with an assumed prefactor, and are uncertain by about 15%. The largest misses, on diamond, are each for one mechanism. RPBE has no dispersion term, so can put a state that dispersion binds, as it does a large adsorbed molecule, far too high. The methods' agreement is therefore also counted without it. A value “on a cluster” is a hybrid's on the slab, corrected to the named method on a cluster that is cut from it, and so isn't independent of that hybrid's."}, {"for": ["Si, at neighbouring atoms of two dimers in one row (Si–H and Si–H)"], "about": "Plane-wave PAW DFT on slabs in the DFT code, with no zero-point terms. A learned potential proposed the structures, r²SCAN+rVV10 converged them, and any other method is a single point on those. This sort of step missed our check against measurements. Against 6 measured barriers to the desorption of H₂ from Si, Ge and diamond, and of HCl and HBr from Ge, with zero-point terms added and the lowest of our mechanisms for each, r²SCAN+rVV10 was off by 0.33 eV on average (15% of their mean size), and too high in 4. On the same structures the error was 0.34 eV (15%) in HSE06-D3(BJ), 0.43 eV (19%) in rev-vdW-DF2, 0.49 eV (21%) in RPBE. Of 8 differences over 0.3 eV between those cases, r²SCAN+rVV10 had the right sign in 8, and was off by 0.63 eV (39%) on average. Most of the references rest on desorption peaks with an assumed prefactor, and are uncertain by about 15%. The largest misses, on diamond, are each for one mechanism. RPBE has no dispersion term, so can put a state that dispersion binds, as it does a large adsorbed molecule, far too high. The methods' agreement is therefore also counted without it."}], "members": [{"member": "Ge, at neighbouring atoms of two dimers in one row (Ge–H and Ge–H)", "r²SCAN+rVV10": 1.65, "HSE06-D3(BJ)": 1.7, "rev-vdW-DF2": 1.26, "RPBE": 1.32}, {"member": "Si, at neighbouring atoms of two dimers in one row (Si–H and Si–H)", "r²SCAN+rVV10": 2.34, "HSE06-D3(BJ)": 2.31, "rev-vdW-DF2": 2.09, "RPBE": 2.12, "ωB97M-V": 2.83}], "agreement": {"margin": 0.03, "all methods but RPBE": {"on_each_member's_sign": {"agree": 2, "disagree": 0}, "on_each_pair's_order": {"agree": 1, "disagree": 0}}, "all methods": {"on_each_member's_sign": {"agree": 2, "disagree": 0}, "on_each_pair's_order": {"agree": 1, "disagree": 0}}, "HSE06-D3(BJ) against r²SCAN+rVV10": {"on_each_member's_sign": {"agree": 2, "disagree": 0}, "on_each_pair's_order": {"agree": 1, "disagree": 0}, "mean_difference": 0.01, "mean_absolute_difference_as_percent_of_the_mean_size": 2.0, "mean_absolute_difference_in_changes_between_members_as_percent_of_their_mean_size": 11.6}, "rev-vdW-DF2 against r²SCAN+rVV10": {"on_each_member's_sign": {"agree": 2, "disagree": 0}, "on_each_pair's_order": {"agree": 1, "disagree": 0}, "mean_difference": -0.32, "mean_absolute_difference_as_percent_of_the_mean_size": 16.0, "mean_absolute_difference_in_changes_between_members_as_percent_of_their_mean_size": 20.3}, "RPBE against r²SCAN+rVV10": {"on_each_member's_sign": {"agree": 2, "disagree": 0}, "on_each_pair's_order": {"agree": 1, "disagree": 0}, "mean_difference": -0.275, "mean_absolute_difference_as_percent_of_the_mean_size": 13.8, "mean_absolute_difference_in_changes_between_members_as_percent_of_their_mean_size": 15.9}}}, {"quantity": "the largest rise on the whole way from the reactants to the products, any desorption included, in eV", "methods_and_checks": [{"for": ["Ge, at neighbouring atoms of two dimers in one row (Ge–H and Ge–H)"], "about": "Plane-wave PAW DFT on slabs in the DFT code, with no zero-point terms. A learned potential proposed the structures, r²SCAN+rVV10 converged them, and any other method is a single point on those. This sort of step missed our check against measurements. Against 6 measured barriers to the desorption of H₂ from Si, Ge and diamond, and of HCl and HBr from Ge, with zero-point terms added and the lowest of our mechanisms for each, r²SCAN+rVV10 was off by 0.33 eV on average (15% of their mean size), and too high in 4. On the same structures the error was 0.34 eV (15%) in HSE06-D3(BJ), 0.43 eV (19%) in rev-vdW-DF2, 0.49 eV (21%) in RPBE. Of 8 differences over 0.3 eV between those cases, r²SCAN+rVV10 had the right sign in 8, and was off by 0.63 eV (39%) on average. Most of the references rest on desorption peaks with an assumed prefactor, and are uncertain by about 15%. The largest misses, on diamond, are each for one mechanism. RPBE has no dispersion term, so can put a state that dispersion binds, as it does a large adsorbed molecule, far too high. The methods' agreement is therefore also counted without it. A value “on a cluster” is a hybrid's on the slab, corrected to the named method on a cluster that is cut from it, and so isn't independent of that hybrid's."}, {"for": ["Si, at neighbouring atoms of two dimers in one row (Si–H and Si–H)"], "about": "Plane-wave PAW DFT on slabs in the DFT code, with no zero-point terms. A learned potential proposed the structures, r²SCAN+rVV10 converged them, and any other method is a single point on those. This sort of step missed our check against measurements. Against 6 measured barriers to the desorption of H₂ from Si, Ge and diamond, and of HCl and HBr from Ge, with zero-point terms added and the lowest of our mechanisms for each, r²SCAN+rVV10 was off by 0.33 eV on average (15% of their mean size), and too high in 4. On the same structures the error was 0.34 eV (15%) in HSE06-D3(BJ), 0.43 eV (19%) in rev-vdW-DF2, 0.49 eV (21%) in RPBE. Of 8 differences over 0.3 eV between those cases, r²SCAN+rVV10 had the right sign in 8, and was off by 0.63 eV (39%) on average. Most of the references rest on desorption peaks with an assumed prefactor, and are uncertain by about 15%. The largest misses, on diamond, are each for one mechanism. RPBE has no dispersion term, so can put a state that dispersion binds, as it does a large adsorbed molecule, far too high. The methods' agreement is therefore also counted without it."}], "members": [{"member": "Ge, at neighbouring atoms of two dimers in one row (Ge–H and Ge–H)", "r²SCAN+rVV10": 1.65, "HSE06-D3(BJ)": 1.7, "rev-vdW-DF2": 1.31, "RPBE": 1.32, "ωB97M-V on a cluster": 1.79}, {"member": "Si, at neighbouring atoms of two dimers in one row (Si–H and Si–H)", "r²SCAN+rVV10": 2.34, "HSE06-D3(BJ)": 2.35, "rev-vdW-DF2": 2.26, "RPBE": 2.13, "ωB97M-V": 2.83}], "agreement": {"margin": 0.03, "all methods but RPBE and ωB97M-V on a cluster": {"on_each_member's_sign": {"agree": 2, "disagree": 0}, "on_each_pair's_order": {"agree": 1, "disagree": 0}}, "all methods": {"on_each_member's_sign": {"agree": 2, "disagree": 0}, "on_each_pair's_order": {"agree": 1, "disagree": 0}}, "HSE06-D3(BJ) against r²SCAN+rVV10": {"on_each_member's_sign": {"agree": 2, "disagree": 0}, "on_each_pair's_order": {"agree": 1, "disagree": 0}, "mean_difference": 0.03, "mean_absolute_difference_as_percent_of_the_mean_size": 1.5, "mean_absolute_difference_in_changes_between_members_as_percent_of_their_mean_size": 5.8}, "rev-vdW-DF2 against r²SCAN+rVV10": {"on_each_member's_sign": {"agree": 2, "disagree": 0}, "on_each_pair's_order": {"agree": 1, "disagree": 0}, "mean_difference": -0.21, "mean_absolute_difference_as_percent_of_the_mean_size": 10.5, "mean_absolute_difference_in_changes_between_members_as_percent_of_their_mean_size": 37.7}, "RPBE against r²SCAN+rVV10": {"on_each_member's_sign": {"agree": 2, "disagree": 0}, "on_each_pair's_order": {"agree": 1, "disagree": 0}, "mean_difference": -0.27, "mean_absolute_difference_as_percent_of_the_mean_size": 13.5, "mean_absolute_difference_in_changes_between_members_as_percent_of_their_mean_size": 17.4}}}, {"quantity": "the reaction energy, in eV", "methods_and_checks": [{"for": ["Ge, at neighbouring atoms of two dimers in one row (Ge–H and Ge–H)"], "about": "Plane-wave PAW DFT on slabs in the DFT code, with no zero-point terms. A learned potential proposed the structures, r²SCAN+rVV10 converged them, and any other method is a single point on those. This sort of step missed our check against measurements. Against 6 measured barriers to the desorption of H₂ from Si, Ge and diamond, and of HCl and HBr from Ge, with zero-point terms added and the lowest of our mechanisms for each, r²SCAN+rVV10 was off by 0.33 eV on average (15% of their mean size), and too high in 4. On the same structures the error was 0.34 eV (15%) in HSE06-D3(BJ), 0.43 eV (19%) in rev-vdW-DF2, 0.49 eV (21%) in RPBE. Of 8 differences over 0.3 eV between those cases, r²SCAN+rVV10 had the right sign in 8, and was off by 0.63 eV (39%) on average. Most of the references rest on desorption peaks with an assumed prefactor, and are uncertain by about 15%. The largest misses, on diamond, are each for one mechanism. RPBE has no dispersion term, so can put a state that dispersion binds, as it does a large adsorbed molecule, far too high. The methods' agreement is therefore also counted without it. A value “on a cluster” is a hybrid's on the slab, corrected to the named method on a cluster that is cut from it, and so isn't independent of that hybrid's."}, {"for": ["Si, at neighbouring atoms of two dimers in one row (Si–H and Si–H)"], "about": "Plane-wave PAW DFT on slabs in the DFT code, with no zero-point terms. A learned potential proposed the structures, r²SCAN+rVV10 converged them, and any other method is a single point on those. This sort of step missed our check against measurements. Against 6 measured barriers to the desorption of H₂ from Si, Ge and diamond, and of HCl and HBr from Ge, with zero-point terms added and the lowest of our mechanisms for each, r²SCAN+rVV10 was off by 0.33 eV on average (15% of their mean size), and too high in 4. On the same structures the error was 0.34 eV (15%) in HSE06-D3(BJ), 0.43 eV (19%) in rev-vdW-DF2, 0.49 eV (21%) in RPBE. Of 8 differences over 0.3 eV between those cases, r²SCAN+rVV10 had the right sign in 8, and was off by 0.63 eV (39%) on average. Most of the references rest on desorption peaks with an assumed prefactor, and are uncertain by about 15%. The largest misses, on diamond, are each for one mechanism. RPBE has no dispersion term, so can put a state that dispersion binds, as it does a large adsorbed molecule, far too high. The methods' agreement is therefore also counted without it."}], "members": [{"member": "Ge, at neighbouring atoms of two dimers in one row (Ge–H and Ge–H)", "r²SCAN+rVV10": 1.65, "HSE06-D3(BJ)": 1.67, "rev-vdW-DF2": 1.17, "RPBE": 1.08, "ωB97M-V on a cluster": 1.79}, {"member": "Si, at neighbouring atoms of two dimers in one row (Si–H and Si–H)", "r²SCAN+rVV10": 2.33, "HSE06-D3(BJ)": 2.35, "rev-vdW-DF2": 2.26, "RPBE": 2.11, "ωB97M-V": 2.74}], "agreement": {"margin": 0.03, "all methods but RPBE and ωB97M-V on a cluster": {"on_each_member's_sign": {"agree": 2, "disagree": 0}, "on_each_pair's_order": {"agree": 1, "disagree": 0}}, "all methods": {"on_each_member's_sign": {"agree": 2, "disagree": 0}, "on_each_pair's_order": {"agree": 1, "disagree": 0}}, "HSE06-D3(BJ) against r²SCAN+rVV10": {"on_each_member's_sign": {"agree": 2, "disagree": 0}, "on_each_pair's_order": {"agree": 1, "disagree": 0}, "mean_difference": 0.02, "mean_absolute_difference_as_percent_of_the_mean_size": 1.0, "mean_absolute_difference_in_changes_between_members_as_percent_of_their_mean_size": 0.0}, "rev-vdW-DF2 against r²SCAN+rVV10": {"on_each_member's_sign": {"agree": 2, "disagree": 0}, "on_each_pair's_order": {"agree": 1, "disagree": 0}, "mean_difference": -0.275, "mean_absolute_difference_as_percent_of_the_mean_size": 13.8, "mean_absolute_difference_in_changes_between_members_as_percent_of_their_mean_size": 60.3}, "RPBE against r²SCAN+rVV10": {"on_each_member's_sign": {"agree": 2, "disagree": 0}, "on_each_pair's_order": {"agree": 1, "disagree": 0}, "mean_difference": -0.395, "mean_absolute_difference_as_percent_of_the_mean_size": 19.8, "mean_absolute_difference_in_changes_between_members_as_percent_of_their_mean_size": 51.5}}}]}